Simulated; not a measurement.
{"formula": "RaSr2Mn2Si4O14", "space_group": "C2", "property": "orbital make-up of the electronic states", "method": {"name": "r²SCAN+U (U = 1.7 eV on Mn), with Löwdin's projections of the states", "program": "our DFT code", "known_error": "In our tests on eleven compounds of Cr to Ni, VASP's U, which acts on other orbitals than our DFT code's, gave the d states 1 to 9 points more of the valence edge, in one made the lowest empty state another band's, and moved the d states' centre up by up to 0.4 eV and the anion's p down by up to 0.6 in the five where those were compared, while another choice of orbitals often changes a share by 10 to 60% of itself."}, "notes": ["Our DFT code projects the states on free atoms' orbitals, made orthogonal by Löwdin's method, and our own script averages over energy, so counts and shares are approximate.", "A shell's centre is the mean energy of the middle 80% of its filled states, over all its element's atoms, and its marks are the means around their 10% and 90% points. Its count includes its share of the bonds, so a formally empty shell has one too.", "What a shell has below the lowest energy that is counted, as in the 2s bands of N, O and F, is left out, so its count can be short.", "Energies are from the valence-band top, and states are counted down to −12 eV. A shell may have gaps between its marks, so its centre is a mean and needn't be a level. Weight in a distant band can pull a mark far out, and the centre too.", "The U lowers the filled states of the shell that it acts on and raises the empty ones, so these figures depend on its size.", "The shares of the highest filled and the lowest empty state are means over any states that are degenerate with them. Those within 0.3 eV can differ, since a flatter band nearby can outweigh that state.", "The rest of the states lies in shells that aren't named, such as most elements' outer s, or in no orbital, as between the atoms. Most metals' empty p shells aren't projected on, so their neighbours' counts and shares take in part of that weight.", "The empty d shells of Ra and Sr are projected on for the shares, and not for the counts.", "The d shells of Ra and Sr are wide enough to take in part of the neighbours' states, so their weight in the filled states can be too high.", "The values leave out spin–orbit coupling.", "The remaining notes are on the crystal's structure and ground state.", "Nearly all the compounds of Ra from which the hull is built are copies of like elements' compounds, so a missing competing phase is likelier than usual.", "In our tests on oxides, the gap in r²SCAN with a U missed measured ones by 0.5 eV on average, and was about as often too wide as too narrow.", "r²SCAN+U can choose the wrong magnetic order, or give one to a crystal that really has none."], "caution": "The crystal's structure or ground state is in some doubt; see the notes after the results.", "values": {"filled_shells": {"Mn 3d": {"electrons_per_atom": 4.9, "centre_eV": -3.2, "lower_mark_eV": -5.3, "upper_mark_eV": -0.6}, "Si 3p": {"electrons_per_atom": 0.9, "centre_eV": -5.39, "lower_mark_eV": -8.1, "upper_mark_eV": -2.7}, "O 2p": {"electrons_per_atom": 5.2, "centre_eV": -3.48, "lower_mark_eV": -6.6, "upper_mark_eV": -1.4}}, "shares_within_0.3_eV_of_the_valence_band_top_percent": {"O 2p": 54, "Mn 3d": 39, "Si 3p": 1, "Sr 4d": 1, "the rest": 5}, "shares_within_0.3_eV_of_the_conduction_band_bottom_percent": {"Mn 3d": 53, "O 2p": 34, "Sr 4d": 2, "Si 3p": 1, "the rest": 10}, "shares_of_the_highest_filled_state_percent": {"O 2p": 62, "Mn 3d": 32, "Sr 4d": 1, "the rest": 4}, "shares_of_the_lowest_empty_state_percent": {"Mn 3d": 55, "O 2p": 31, "Sr 4d": 1, "Si 3p": 1, "the rest": 12}, "other_spins_edge_below_the_valence_band_top_eV": 0.67, "other_spins_edge_above_the_conduction_band_bottom_eV": 1.84, "top_and_bottom_have_opposite_spins": false}, "structure": {"cell": {"a": 14.767, "b": 7.817, "c": 5.181, "beta": 93.19}, "sites": [["Ra", "2a", 0, -0.0007, 0], ["Sr", "4c", 0.2032, 0.3218, 0.9811], ["Mn", "2a", 0, 0.5256, 0], ["Mn", "2b", 0, 0.3348, 0.5], ["Si", "4c", 0.1312, 0.6492, 0.4616], ["Si", "4c", 0.1756, 0.0272, 0.5116], ["O", "4c", 0.0593, 0.35, 0.1927], ["O", "4c", 0.0631, 0.6985, 0.2202], ["O", "4c", 0.0987, 0.1452, 0.6274], ["O", "4c", 0.0986, 0.5116, 0.6685], ["O", "4c", 0.1621, 0.8279, 0.6192], ["O", "4c", 0.1872, 0.0319, 0.2078], ["O", "4c", 0.2268, 0.5836, 0.3306]], "relaxed_in": "r²SCAN+U (U = 1.7 eV on Mn)", "starting_structure": "a guess, made by putting other elements into another crystal's structure, with its cell estimated from like compounds, by learned potentials and a fit to DFT's volumes"}, "ground_state": {"method": "r²SCAN+U", "program": "our DFT code", "energy_above_hull_meV_per_atom": 0, "magnetic_order": "ferromagnetic", "kind_of_order_is_decided_in_this_method": false}, "notes_on_the_results": {"notes": ["The remaining notes are on the crystal's structure and ground state.", "The magnetic order is undecided, since the lowest states are too close to rank with confidence.", "The electrons with a U may settle in several states, and this is the lowest that a search found in this cell."]}, "run_times": {"this_property": ["Our DFT code, r²SCAN+U single point with density of states, 2 runs (23 atoms, 80 k-points, 704-point k-mesh for the density of states, spin-polarised): 4.0 to 7.1 min each on 16 vCPUs (Intel Xeon).", "Of these, the runs added for the analysis of the shells (methods run: r²SCAN+U) used 65 vCPU-minutes.", "Of these, the runs added for the analysis of the band edges (methods run: r²SCAN+U) used 1.9 vCPU-hours.", "A calculation may also rest on runs that weren't added for it."]}}